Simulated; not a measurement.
{"formula": "Y4GeCBi", "space_group": "Cmcm", "property": "Bader charges", "method": {"name": "r²SCAN, with Bader's analysis of the density", "program": "our DFT code", "known_error": "In our tests on over 100 crystals, our DFT code's and VASP's mean charges of an element differed by 0.01 e in the median, and by about 0.3 e at most, in perchlorates, where our DFT code's match a calculation with all the electrons."}, "notes": ["Sites are numbered by element in the order of the structure's list, and are given only where an element's atoms differ by 0.05 e or more.", "A Bader charge is not an oxidation state: in a salt it's usually smaller, and in an alloy it also counts how the atoms share the space.", "Our own script averages the atoms' charges, and gives any maximum of the density on a bond between two like atoms of a non-metal or metalloid to those atoms.", "Electrons between the atoms, as in an electride, count as an atom's unless the density has a maximum there.", "The values leave out spin–orbit coupling."], "values": {"mean_charges_e": {"Y": 1.63, "Ge": -2.25, "C": -2.32, "Bi": -1.94}, "charges_of_unlike_sites_e": {"Y1": 1.68, "Y2": 1.61, "Y3": 1.6}, "mean_basin_volumes_Å3": {"Y": 17.3, "Ge": 43.1, "C": 18.0, "Bi": 46.5}}, "structure": {"cell": {"a": 6.737, "b": 15.532, "c": 6.753}, "sites": [["Y", "4c", 0, 0.0827, 0.25], ["Y", "4c", 0, 0.4057, 0.25], ["Y", "8d", 0.25, 0.25, 0], ["Ge", "4c", 0, 0.8861, 0.25], ["C", "4c", 0, 0.2468, 0.25], ["Bi", "4c", 0, 0.6048, 0.25]], "relaxed_in": "r²SCAN", "starting_structure": "a calculated one from the Alexandria database"}, "ground_state": {"method": "r²SCAN", "program": "our DFT code", "energy_above_hull_meV_per_atom": 30, "magnetic_order": "none"}, "run_times": {"this_property": ["Our DFT code, r²SCAN single point with Bader charges (14 atoms, 288 k-points): 17 s on 16 vCPUs (AMD EPYC)."]}}